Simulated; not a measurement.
{"formula": "MnPd7Ge2", "space_group": "I4/mmm", "property": "relaxed structure and formation energy", "method": {"name": "r²SCAN", "program": "dft", "known_error": "On magnetic metals in our tests, it missed measured formation enthalpies by 0.08 eV per atom and volumes by 2% on average. Its competing phases and elements may have used any of our builds. Put on one zero, their energies agreed within 0.13 meV per atom in nine of ten, but about one magnetic run in fifty ended in another state."}, "notes": ["A learned potential took the relaxation's first steps, and DFT finished it. No distortion of lower symmetry was looked for, except any that an order of spins or orbitals brings, so the crystal may be unstable against one.", "The hull is built from a list of measured and predicted phases of these elements, in the same method. Most of those were relaxed by a learned potential and then loosely by DFT, which in a few left the potential's cell as it was.", "In our tests the cohesive energies of 22 transition metals missed by 0.4 eV per atom on average, and a compound carries its elements' errors in proportion.", "The states at the Fermi level are averaged over about 0.1 eV.", "A label such as Pd1 counts that element's sites, in the structure's order.", "Our list of phases has no other structure of this formula, so none was compared.", "r²SCAN can give a metal moments that are too large, or that the real one lacks, and can choose the wrong order."], "structure": {"cell": {"a": 4.004, "c": 19.688}, "sites": [["Mn", "2a", 0, 0, 0], ["Pd", "2b", 0, 0, 0.5], ["Pd", "4d", 0, 0.5, 0.25], ["Pd", "8g", 0, 0.5, 0.0986], ["Ge", "4e", 0, 0, 0.3282]], "relaxed_in": "r²SCAN", "before_relaxation": {"source": "a calculated one from the Alexandria database", "space_group": "I4/mmm", "cell": {"a": 4.04, "c": 19.814}, "sites": [["Mn", "2a", 0, 0, 0], ["Pd", "2b", 0, 0, 0.5], ["Pd", "4d", 0, 0.5, 0.25], ["Pd", "8g", 0, 0.5, 0.0979], ["Ge", "4e", 0, 0, 0.3284]]}}, "values": {"formation_energy_eV_per_atom": -0.457, "energy_above_hull_meV_per_atom": 15, "cohesive_energy_eV_per_atom": 4.43, "band_gap_eV": 0.0, "states_at_fermi_level_per_eV_per_atom": 0.33, "unenhanced_sommerfeld_coefficient_mJ_per_K2_per_mol_of_atoms": 0.77, "density_g_per_cm3": 9.94, "volume_Å3_per_atom": 15.79, "magnetic_order": "antiferromagnetic", "kind_of_order_is_decided_in_this_method": true, "net_moment_μB_per_formula_unit": 0.0, "dimensions_of_bonding": 3, "is_polar": false, "nearest_neighbours_Å": {"Pd–Ge": 2.47, "Mn–Pd": 2.79, "Pd–Pd": 2.79}, "neighbours": {"Mn": "12 Pd (8 at 2.79 and 4 at 2.83 Å) [cuboctahedron]", "Pd1": "8 Pd at 2.79 Å and 4 Mn at 2.83 Å [cuboctahedron]", "Pd2": "4 Ge at 2.53 Å and 6 Pd (4 at 2.83 and 2 at 2.98 Å)", "Pd3": "2 Ge at 2.47 Å (108° apart), 2 Mn at 2.79 Å and 7 Pd (2 at 2.79, 4 at 2.83 and 1 at 2.98 Å)", "Ge": "8 Pd (4 at 2.47 and 4 at 2.53 Å) [cube]"}, "lowest_mixture_of_other_formulas": [{"formula": "Mn5Pd13Ge2", "space_group": "Amm2", "share_of_atoms": 0.4, "formation_energy_eV_per_atom": -0.492, "structure_is_from": "our own calculations"}, {"formula": "Pd21Ge8", "space_group": "I4_1/a", "share_of_atoms": 0.387, "formation_energy_eV_per_atom": -0.468, "structure_is_from": "the Materials Project"}, {"formula": "Pd3Ge", "space_group": "Pnma", "share_of_atoms": 0.213, "formation_energy_eV_per_atom": -0.439, "structure_is_by_analogy": true}], "energy_above_that_mixture_meV_per_atom": 15}, "notes_on_the_results": {"notes": ["The formation energy is relative to antiferromagnetic δ-Mn (lower in r²SCAN than its usual form), fcc Pd (ferromagnetic in r²SCAN, unlike the real metal; the moments lower that metal by about 10 meV per Pd atom) and diamond Ge.", "The relaxed crystal is itself among the listed phases, one from Alexandria."]}, "run_times": {"relaxation_and_ground_state": ["The learned potential PET-OMat, first guess at the structure, which DFT may not use (10 atoms): 5 s on 4 vCPUs (AMD EPYC).", "r²SCAN single point, 3 runs (10 atoms, spin-polarised): from 11 s (64 k-points) to 20 s (392 k-points, light settings) on 4 vCPUs (AMD EPYC), summing to 49 s.", "r²SCAN single point, 5 runs (spin-polarised): from 12 s (10 atoms, 576 k-points) to 31 s (20 atoms, 196 k-points, light settings) on 16 vCPUs (AMD EPYC), summing to 1.7 min.", "r²SCAN relaxation (10 atoms, 243 k-points, spin-polarised, 5 steps): 12 s on 16 vCPUs (AMD EPYC).", "r²SCAN single point with band energies (20 atoms, 288 k-points, bands at 96 k-points, spin-polarised): 50 s on 16 vCPUs (AMD EPYC).", "Together these used 47 vCPU-minutes."]}}